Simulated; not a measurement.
{"formula": "Nb6IrSb", "space_group": "Pm-3", "property": "electric field gradients and quadrupole couplings", "method": {"name": "r²SCAN", "program": "dft", "known_error": "In our tests on 74 crystals, 83 quadrupole couplings of various elements lay typically 10% from the measured ones, and within 25% four times in five, though small ones can be far off."}, "notes": ["The gradients are for atoms at rest. Vzz is the tensor's principal value of largest size. A coupling is the size of eQVzz/h, for the isotope's tabulated quadrupole moment Q (Stone, IAEA, INDC(NDS)-0833, 2021).", "Spin–orbit coupling is left out, which can move the gradients at and beside Ir and Sb. In our tests it moved some heavy elements' by next to nothing, and Bi's in Bi₂Se₃ by over half."], "values": {"sites": {"Nb": {"Vzz_1e21_V_per_m2": -8.07, "asymmetry": 0.07, "Vzz_axis": "along ⟨100⟩", "isotope": "93Nb", "quadrupole_coupling_size_MHz": 62.4, "highest_NQR_line_MHz": 10.4}, "Ir": {"Vzz_1e21_V_per_m2": 0.0}, "Sb": {"Vzz_1e21_V_per_m2": 0.0}}}, "structure": {"cell": {"a": 5.216}, "sites": [["Nb", "6f", 0.2444, 0, 0.5], ["Ir", "1a", 0, 0, 0], ["Sb", "1b", 0.5, 0.5, 0.5]], "relaxed_in": "r²SCAN", "starting_structure": "a calculated one from the Open Quantum Materials Database"}, "ground_state": {"method": "r²SCAN", "program": "dft", "energy_above_hull_meV_per_atom": 93, "magnetic_order": "none"}, "notes_on_the_results": {"notes": ["Among the atoms of Nb, Vzz lies along 3 different directions.", "By Löwdin's projections, Nb's d orbitals hold 4.39 electrons, and dxy + dx²−y² − (dxz + dyz)/2 − dz² is +0.14, with z along the axis of Vzz. These counts move charge from anions to cations, so they compare only between sites with like neighbours, and to about 0.03 electron. A positive imbalance makes Vzz more positive, but uneven p orbitals, which aren't counted, often outweigh it."]}, "run_times": {"this_property": ["r²SCAN single point with electric field gradients (8 atoms, 2,662 k-points): 10 s on 16 vCPUs (AMD EPYC).", "r²SCAN single point with electric field gradients (8 atoms, 1,372 k-points): 11 s on 4 vCPUs (AMD EPYC).", "r²SCAN single point (8 atoms, 686 k-points): 21 s on 4 vCPUs (Intel Xeon).", "Together these used 4.8 vCPU-minutes."]}}